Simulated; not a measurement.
{"step": "RuF5* → RuF4* + F*", "covered_by": "C2H5*, 5 in the cell, or 4.7 a nm²", "face": "RuAl(100)", "about": "Part of a network of reactions for the thermal atomic layer deposition of RuAl on itself. The slab was cut from the crystal at rev-vdW-DF2's lattice (a = 2.993 Å), and is 8.8 Å thick, with its lowest 57% of atoms held and Al outermost. In rev-vdW-DF2 it had the lowest surface energy of 8 endings of 5 low-index faces that aren't polar, each in its smallest cell, at chemical potentials midway between those of the film's equilibria with its two neighbouring solids. In rev-vdW-DF2's tests of this slab with Cl, CO and an adatom, a finer k-mesh than the energies' moved an energy of adsorption by up to 0.02 eV (0.9%), a wider cell (where the site was the same) by 0.02 eV (0.9%), and more held layers by 0.02 eV (1.2%), where the percentages are of those energies' mean size.", "method": "Plane-wave PAW DFT in our DFT code. rev-vdW-DF2 made the structures and vibrations, from starts that learned potentials proposed, and r²SCAN+rVV10, optB88-vdW and RPBE are single points on those structures. optB88-vdW is close kin to rev-vdW-DF2, so their agreement shows little. RPBE has no dispersion, so it binds large fragments too weakly, to the slab and to each other. A star marks what is adsorbed. Energies are electronic, with no zero-point energy unless they say so. PET-MAD ran with D3 dispersion. The slab is Al48Ru36, with its lowest 48 atoms held, in a cell of 1.07 nm² by 27.5 Å, with a dipole correction. Its k-mesh is 2×2 shifted for structures and 3×3 for energies, which are extrapolated from a Gaussian smearing of 0.2 eV. Each energy had a search for lower electronic states. rev-vdW-DF2's also tested for a magnet, and the other methods have spin only where it found one. In a bond or a structure the slab's atoms are marked (s) and the layer's (l), and z is from the slab's highest atom under the layer alone. Atoms count as bonded within 1.22 times the sum of their covalent radii plus 0.1 Å, and hollows of different stacking aren't told apart. Wavenumbers are with the slab held still, so by the reduced mass the stretch of a bond to one of its atoms is too low, by up to about half where that atom is much the lighter. The layer is held still too, so the stretch of a heavy atom's bond to one of its light atoms can be several times too low. The layer's copies are spectators, and whatever the equation names is added to them. Every structure has that same count, which stay whole on the slab but are arranged anew, and its energy is taken against the layer alone, as its own search arranged it, which needn't be the lowest way. What is added can squeeze the spectators into the rest of a small cell, which can cost more than on a wide face at this coverage. Only a metal atom that is added, bare or in a complex, may bond to spectators, and not if one of its ligands is their like. Any other bond to one counts as another species, and so as another step. Whether such a layer would form, or last at a process's temperature, isn't tested here. Each reactant and product is at its lowest found, in a cell of its own with the whole layer. But RuF5* was sought by landing the free molecule, so a lower form may lie behind a barrier. A path may pass through such a form, and the values still count from the given one.", "the_layer_alone_in_rev-vdW-DF2": {"copies_by_their_bonds": {"C to 1 Al": 5}}, "search": "The learned potential PET-MAD began 18 scans and 40 guesses with the bonds half made, tried tops in 96 further arrangements of the spectators, and refined the lowest. DFT tried 3 of its lowest paths, and a lower one may exist. Moves between sites, of the spectators too, are taken to be faster than the step.", "known_errors": ["Against 15 barriers of small molecules on Ru, Rh, Ir and NiAl, derived from measurements (three are those of functionals that match molecular beams, one of them RPBE), the mean absolute error was 0.41 eV (46% of the mean size) in rev-vdW-DF2, 0.50 (55%) in r²SCAN+rVV10, 0.35 (39%) in optB88-vdW and 0.16 (18%) in RPBE. On average rev-vdW-DF2 put the 7 from the gas 0.56 eV (77%) too low, the 5 splittings on the surface 0.29 eV (31%) too low and the 3 recombinations 0.28 eV (22%) too high. In rev-vdW-DF2, 29 differences between them of over 0.2 eV (0.87 on average) were 58% off, and 86% had the right sign. So rev-vdW-DF2 missed our pass mark (0.2 eV and 25%, with differences under 50% off and 85% right in sign). RPBE met it. Trends between faces are barely tested. No measured case had a halogen, a precursor or a large ligand, or was on Mo or a silicide.", "In all 26 whole reactions that were checked against tabulated enthalpies (of metal halides, carbonyls and RuO₄), all four methods put the way from the gaseous precursor to the film too far uphill, by a mean 1.6 to 1.9 eV a molecule (47% to 57% of the mean size). Their spread doesn't show this error, and how it's shared among the steps is unknown.", "That check is of clean faces. Among spectators only two values were checked, water's binding among O on Ru and CO's barrier to burning among O on Rh (with 0.44 of a layer, against the measured 0.5), and the mean absolute error was 0.18 eV (20% of the mean size) in rev-vdW-DF2, 0.33 (37%) in r²SCAN+rVV10, 0.18 (21%) in optB88-vdW and 0.27 (30%) in RPBE. These are too few for a pass.", "A lower arrangement may exist. A fragment that is no step's reactant has seldom had such a start.", "Of 161 random states and tops on covered faces, a search twice as long from another seed found one lower by over 0.1 eV for 29 (18%), by 1.12 eV at most, and only a higher one for 25. It found one for 1 of the 2 that had none.", "In 14 random cases with no spin in the narrower cells, VASP's r²SCAN+rVV10 gave the saddles' heights over their two ends within 0.008 eV of this program's on average (1.0% of their mean size), and 0.04 eV at worst."], "outcome": "The top is a saddle that was converged on DFT's forces, with a negative curvature along its mode. DFT relaxations from its two sides gave the structures before and after it. Those could stop at 0.05 eV/Å, so either may be a shelf and no true minimum.", "top_above_the_reactants_eV": {"covered": {"rev-vdW-DF2": 0.85, "r²SCAN+rVV10": 1.02, "optB88-vdW": 0.82, "RPBE": 0.78, "range": "0.24 eV, 28% of their mean size (0.20 eV without RPBE)"}, "clean": {"rev-vdW-DF2": 0.65, "r²SCAN+rVV10": 0.72, "optB88-vdW": 0.62, "RPBE": 0.56}}, "top_above_the_free_molecule_eV": {"covered": {"rev-vdW-DF2": -6.95, "r²SCAN+rVV10": -7.19, "optB88-vdW": -7.3, "RPBE": -5.1, "range": "2.20 eV, 33% of their mean size (0.35 eV without RPBE)", "signs": "agree"}, "clean": {"rev-vdW-DF2": -8.28, "r²SCAN+rVV10": -8.49, "optB88-vdW": -8.57, "RPBE": -7.21}}, "rise_of_the_top_from_the_clean_face_eV": {"rev-vdW-DF2": 1.33, "r²SCAN+rVV10": 1.3, "optB88-vdW": 1.27, "RPBE": 2.11, "range": "0.84 eV, 56% of their mean size (0.06 eV without RPBE)", "signs": "agree"}, "entrance": "PET-MAD pressed the molecule through the layer onto the slab and lifted it off in several ways, and DFT relaxed only the highest point of the lowest one or two, with the height of its centre held and springs that keep its bonds from stretching far, which can raise it. A point whose layer then moved by over 0.8 Å is passed over, so the easiest way in may be lower. It lay 5.4 Å from the slab, and at -0.89 eV against the free molecule in rev-vdW-DF2. So no clear barrier over the gas was seen, but the potential may hide one further in. The layer moved by up to 0.4 Å in that relaxation, so a point further in may lie higher.", "rates": {"about": "By transition-state theory, at kT/h over the highest in free energy of the top and the two sides, with no tunnelling, diffusion or count of equivalent paths. Where two fragments meet, a constant is per site, and is to be multiplied by both coverages. The adsorbate's atoms vibrate harmonically on a rigid slab, with imaginary modes and those under 50 cm⁻¹ raised to that, which understates the entropy of what is loosely bound. They leave out the layer's own vibrations and the entropy of its arrangements. The products apart have no energy here, so no rise to them is counted.", "°C": [200, 300, 400], "forward": {"rev-vdW-DF2_zero_point_change_to_the_top_eV": -0.04, "rev-vdW-DF2_prefactor_over_the_top_at_300_°C_per_s": "1.7e+13", "log10_rate_constant_per_s": {"rev-vdW-DF2": [4.6, 6.1, 7.2], "r²SCAN+rVV10": [2.8, 4.6, 6.0], "optB88-vdW": [4.9, 6.4, 7.4], "RPBE": [5.3, 6.7, 7.7], "range": [2.5, 2.1, 1.7], "range_without_RPBE": [2.1, 1.8, 1.4]}}, "from_the_gas": {"about": "Of an ideal gas that is trapped at every collision, and then either leaves or takes this step, on 15 sites a nm². It assumes a free way to where the path begins, which may be a ready hole in the layer, so the real chance may be orders of magnitude lower.", "collisions_per_site_and_s_at_10_Pa": [5800.0, 5200.0, 4800.0], "log10_chance_per_collision_if_the_way_in_is_free": {"rev-vdW-DF2": [0.0, 0.0, 0.0], "r²SCAN+rVV10": [0.0, 0.0, 0.0], "optB88-vdW": [0.0, 0.0, 0.0], "RPBE": [0.0, 0.0, 0.0], "range": [0.0, 0.0, 0.0], "range_without_RPBE": [0.0, 0.0, 0.0]}}}, "in_rev-vdW-DF2": {"apart": {"RuF5*": "Ru to 4 Al and 1 Ru; F to 1 Al (×4)"}, "along_the_path": {"before": {"eV_against_the_top_on_the_structures_mesh": -0.83, "parting_Ru1–F4_Å": 2.08, "bonded": "Ru to 4 Al and 1 Ru; F to 1 Al (×4)"}, "top": {"eV_against_the_top_on_the_structures_mesh": 0.0, "parting_Ru1–F4_Å": 2.68, "bonded": "Ru to 4 Al and 1 Ru; F to 1 Al (×3); F to 2 Al"}, "after": {"eV_against_the_top_on_the_structures_mesh": -1.54, "parting_Ru1–F4_Å": 4.69, "bonded": "Ru to 4 Al and 1 Ru; F to 1 Al (×5)"}}, "at_the_top": {"bonds_to_the_slab_Å": {"Ru1–Al(s)": [2.55, 2.71, 2.78, 2.97], "Ru1–Ru(s)": [3.1], "F2–Al(s)": [1.78], "F3–Al(s)": [1.77], "F4–Al(s)": [1.78, 2.36], "F5–Al(s)": [1.77]}, "own_bonds_Å": {"Ru1–F2": 2.1, "Ru1–F3": 2.11, "Ru1–F5": 2.09, "Ru1–F6": 1.92}, "bader_charge_e": -3.25, "bader_charges_e": {"Ru1": 0.65, "F2": -0.81, "F3": -0.81, "F4": -0.89, "F5": -0.8, "F6": -0.59}, "work_function_eV": {"the_layer_alone": 4.18, "with_it": 5.43}, "wavenumbers_cm-1": "193i 65 88 106 140 151 156 171 184 214 359 368 373 444 461 468 470 554", "to_the_nearest_spectators_Å": ["F2–H(l) 2.20", "F5–H(l) 2.23", "F3–H(l) 2.24"], "structure_Å": "Ru1 0.00 0.00 1.53; F2 0.30 -2.08 1.58; F3 -0.55 2.04 1.60; F4 2.66 -0.21 1.25; F5 -2.06 -0.34 1.52; F6 0.61 0.14 3.35; Ru(s) -0.27 0.01 -1.56; Al(s) -0.66 2.10 -0.17; Al(s) 1.82 0.39 -0.21; Al(s) -2.36 -0.38 -0.23; Al(s) 0.14 -2.08 -0.20; Al(s) 4.21 -1.15 -0.26; H(l) -1.53 -3.01 2.35; H(l) -3.79 0.88 2.22; H(l) 1.14 2.97 2.72"}}, "doubts": ["Some of these results are doubtful; see the notes after them."], "notes_on_the_results": {"doubts": ["On PET-MAD 6 of 56 starts of RuF5* broke up, so it may split where it reaches the slab, as most of those starts put it in a ready hole in the layer. Its state is only the lowest that stayed whole.", "On PET-MAD 50 of 112 starts of RuF5* on the clean face broke up, so it may split as it lands. Its state is only the lowest that stayed whole."]}, "run_times": ["a search for a fragment's layers with the learned potential PET-MAD (168 atoms): 5,379 s on 16 vCPUs (AMD EPYC).", "anneals by molecular dynamics, and relaxations with a learned potential, and not DFT (119 atoms): 112 s on one shared H100.", "relaxations with a learned potential, and not DFT (119 atoms): 1 s on one shared H100.", "rev-vdW-DF2 relaxation of a slab in our DFT code, 5 runs (119 atoms): 69 to 277 s each on 16 vCPUs (AMD EPYC, Intel Xeon).", "rev-vdW-DF2 single point on a slab in our DFT code, with a search for lower electronic states, 2 runs (119 atoms): 23 to 422 s each on 16 vCPUs (AMD EPYC).", "a search for a fragment's poses with the learned potential PET-MAD (90 atoms): 1,112 s on 16 vCPUs (Intel Xeon).", "a search for a step's saddles with the learned potential PET-MAD, 2 runs (90 to 125 atoms): 669 to 3,727 s each on 16 vCPUs (AMD EPYC).", "a search for a fragment's poses among spectators with the learned potential PET-MAD (125 atoms): 1,438 s on 16 vCPUs (Intel Xeon).", "rev-vdW-DF2 search for a saddle and its ends in our DFT code, with the learned potential PET-MAD choosing the steps (125 atoms): 2,852 s on 16 vCPUs (Intel Xeon).", "r²SCAN+rVV10 single point on a slab in our DFT code, with a search for lower electronic states, 2 runs (119 to 125 atoms): 205 to 207 s each on 16 vCPUs (AMD EPYC).", "optB88-vdW single point on a slab in our DFT code, with a search for lower electronic states, 2 runs (119 to 125 atoms): 61 to 114 s each on 16 vCPUs (AMD EPYC, Intel Xeon).", "RPBE single point on a slab in our DFT code, with a search for lower electronic states, 2 runs (119 to 125 atoms): 37 to 60 s each on 16 vCPUs (AMD EPYC).", "rev-vdW-DF2 single point on a slab in our DFT code, with a search for lower electronic states (125 atoms): 169 s on 32 vCPUs (AMD EPYC).", "rev-vdW-DF2 force constants of an adsorbate by finite differences in our DFT code (125 atoms): 820 s on 16 vCPUs (AMD EPYC)."]}